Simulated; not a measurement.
{"formula": "La", "space_group": "Im-3m", "property": "Bader charges", "method": {"name": "r²SCAN, with Bader's analysis of the density", "program": "our DFT code", "known_error": "In our tests on over 100 crystals, our DFT code's and VASP's mean charges of an element differed by 0.01 e in the median, and by about 0.3 e at most, in perchlorates, where our DFT code's match a calculation with all the electrons."}, "notes": ["A Bader charge is not an oxidation state: in a salt it's usually smaller, and in an alloy it also counts how the atoms share the space.", "Our own script averages the atoms' charges, and gives any maximum of the density on a bond between two like atoms of a non-metal or metalloid to those atoms.", "Electrons between the atoms, as in an electride, count as an atom's unless the density has a maximum there."], "caution": "The crystal's structure or ground state is in some doubt; see the notes after the results.", "structure": {"cell": {"a": 4.246}, "sites": [["La", "2a", 0, 0, 0]], "relaxed_in": "r²SCAN", "starting_structure": "a calculated one from the Materials Project"}, "values": {"mean_charges_e": {"La": 0.0}, "mean_basin_volumes_Å3": {"La": 38.3}}, "ground_state": {"method": "r²SCAN", "program": "our DFT code", "energy_above_hull_meV_per_atom": 102, "magnetic_order": "ferromagnetic"}, "notes_on_the_results": {"notes": ["The remaining notes are on the crystal's structure and ground state.", "Another structure of this formula, a measured one (COD 9008525) in space group P6_3/mmc, lies 102 meV per atom below the crystal.", "DFT often gives a metal weak moments that the real one lacks, so this one's may not be real."]}, "run_times": {"this_property": ["Our DFT code, r²SCAN single point with Bader charges (1 atom, 18×18×18 k-mesh, spin-polarised): 9 s on 4 vCPUs (AMD EPYC)."]}}